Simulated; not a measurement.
{"formula": "ZrTa2Mn9", "space_group": "R-3m", "property": "plasma frequency and Fermi velocity", "method": {"name": "r²SCAN", "program": "The DFT code and BoltzTraP2 26.3.1", "known_error": "In our tests on 28 metals, its plasma frequencies missed the measured ones by 13% in the median and were mostly too high, most of all in the magnets Fe and FeSn, at 1.7 and 2.6 times the measured."}, "notes": ["BoltzTraP2 interpolated the bands from 1334 irreducible k-points. The sums over the Fermi surface are at 300 K, without spin–orbit coupling, averaged over magnetic domains. The plasma frequency is Drude's, unscreened. All electrons are taken to have one mean free path λ, which isn't calculated. Correlations that make electrons heavier are left out.", "These are the figures of the magnetic order that is given, and can change much with that order.", "The remaining notes are on the crystal's structure and ground state.", "r²SCAN can give a metal moments that are too large, or that the real one lacks, and can choose the wrong order.", "r²SCAN's large moments on Mn made several metals' volumes over 5% too large in our tests."], "caution": "The crystal's structure or ground state is in some doubt; see the notes after the results.", "values": {"plasma_frequency_eV": 1.17, "rms_fermi_velocity_1e5_m_per_s": 1.15, "resistivity_times_mean_free_path_1e-16_ohm_m2": 44.8, "lowest_plasma_frequency_eV": 1.05, "highest_plasma_frequency_eV": 1.23, "resistivity_times_mean_free_path_along_best_axis_1e-16_ohm_m2": 41.3, "resistivity_times_mean_free_path_along_worst_axis_1e-16_ohm_m2": 53.9}, "structure": {"cell": {"a": 5.018, "c": 24.196}, "sites": [["Zr", "3a", 0, 0, 0], ["Ta", "6c", 0, 0, 0.1421], ["Mn", "3b", 0, 0, 0.5], ["Mn", "6c", 0, 0, 0.3369], ["Mn", "18h", 0.1617, 0.8383, 0.2469]], "relaxed_in": "r²SCAN", "starting_structure": "a calculated one from the Alexandria database"}, "ground_state": {"method": "r²SCAN", "program": "dft", "energy_above_hull_meV_per_atom": 66, "magnetic_order": "antiferromagnetic"}, "notes_on_the_results": {"notes": ["The plasma frequency is 1.23 eV in the ab plane and 1.05 along c, with a root mean square of 1.17. On their own k-mesh, these sums have 0.58 states per eV and atom at the Fermi level.", "The resistivity times λ is 41.3 × 10⁻¹⁶ Ω m² in the ab plane and 53.9 along c, with a harmonic mean of 44.8.", "The remaining notes are on the crystal's structure and ground state.", "In its magnetic order, a distortion strains the crystal by up to 1.2% and shifts atoms by up to 0.08 Å, which is averaged out in the structure that is given."]}, "run_times": {"this_property": ["r²SCAN single point with band energies, 15 runs (24 atoms, 270 k-points, spin-polarised): from 86 s (bands at 160 k-points) to 4.6 min (bands at 233 k-points) on 16 vCPUs, summing to 36 min.", "BoltzTraP2, band interpolation and Boltzmann transport, 4 runs (24 atoms): from 4 s (26 bands, 64 irreducible k-points) to 12 s (28 bands, 1,334 irreducible k-points) on 4 vCPUs (AMD EPYC), summing to 29 s.", "Together these used 9.6 vCPU-hours."]}}